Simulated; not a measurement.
{"formula": "PbS", "space_group": "Cmcm", "property": "Seebeck coefficient against doping and temperature", "of": {"carriers": "electrons"}, "method": {"name": "Boltzmann equation at a constant relaxation time, on HSE06's bands with spin–orbit coupling, as our own script fitted them to its levels and r²SCAN's", "program": "The DFT code and BoltzTraP2 26.3.1"}, "notes": ["Each mass is that of one parabolic band with as many electrons and the same conductivity or Seebeck coefficient.", "The values without an axis are for grains of all orientations side by side.", "While one sign of carrier conducts, the coefficient depends on how the relaxation time changes with energy, and not on its length. The second set of values has scattering in proportion to the density of states, which in doped crystals missed measurements by more, nearly always falling short, and sometimes had the wrong sign.", "The highest power factor is sought among the dopings of 10¹⁷ to 10²¹ per cm³ that give the coefficient the carriers' own sign, and leave the Fermi level within 0.5 eV of the gap.", "Doping only moves the Fermi level in the static crystal's bands, which is crude at 10²¹ per cm³. Phonon drag and polarons are left out, and whether the crystal can be so doped or so heated isn't calculated.", "The remaining notes are on the crystal's structure and ground state.", "Without spin–orbit coupling, the gap in r²SCAN+rVV10 of a compound of Pb, Bi or Po can be far wider than the real one, as it is in PbTe and Bi₂Te₃.", "With spin–orbit coupling a gap in r²SCAN+rVV10 is usually too narrow, so it needn't be nearer the real one than the gap without."], "caution": "Some of these results are doubtful; see the notes after them.", "values": {"net_doping_per_cm3": [1e+18, 1e+19, 1e+20, 1e+21], "seebeck_coefficient_microvolt_per_K": {"300 K": [-420, -252, -145, -46], "600 K": [-601, -406, -231, -88], "900 K": [-674, -477, -287, -120]}, "seebeck_coefficient_with_scattering_by_density_of_states_microvolt_per_K": {"300 K": [-302, -118, -21, -22], "600 K": [-441, -248, -95, -47], "900 K": [-534, -339, -164, -74]}, "seebeck_coefficient_by_axis_microvolt_per_K": {"a": {"300 K": [-382, -206, -104, -43], "600 K": [-547, -354, -190, -82], "900 K": [-635, -441, -258, -119]}, "b": {"300 K": [-497, -326, -173, -49], "600 K": [-643, -445, -254, -93], "900 K": [-696, -498, -303, -123]}, "c": {"300 K": [-395, -224, -127, -39], "600 K": [-573, -380, -212, -78], "900 K": [-652, -458, -270, -111]}}, "conductivity_over_relaxation_time_1e18_per_ohm_m_s": {"300 K": [0.13, 1.3, 11, 78], "600 K": [0.1, 1.0, 9.5, 75], "900 K": [0.088, 0.88, 8.5, 71]}, "conductivity_over_relaxation_time_by_axis_1e18_per_ohm_m_s": {"a": {"300 K": [0.14, 1.2, 7.3, 33], "600 K": [0.072, 0.7, 5.6, 32], "900 K": [0.05, 0.49, 4.5, 31]}, "b": {"300 K": [0.11, 1.2, 16, 150], "600 K": [0.15, 1.5, 16, 140], "900 K": [0.15, 1.5, 15, 140]}, "c": {"300 K": [0.14, 1.3, 8.9, 53], "600 K": [0.087, 0.85, 7.4, 50], "900 K": [0.066, 0.66, 6.2, 47]}}, "undoped_seebeck_coefficient_microvolt_per_K": {"600 K": -15, "900 K": -32}, "undoped_seebeck_coefficient_with_scattering_by_density_of_states_microvolt_per_K": {"600 K": -7, "900 K": 60}, "undoped_seebeck_coefficient_by_axis_microvolt_per_K": {"a": {"600 K": 497, "900 K": 437}, "b": {"600 K": -1164, "900 K": -877}, "c": {"600 K": 298, "900 K": 240}}, "undoped_conductivity_over_relaxation_time_1e18_per_ohm_m_s": {"600 K": 2.9e-05, "900 K": 0.0043}, "undoped_conductivity_over_relaxation_time_by_axis_1e18_per_ohm_m_s": {"a": {"600 K": 3.3e-05, "900 K": 0.0045}, "b": {"600 K": 2.3e-05, "900 K": 0.0039}, "c": {"600 K": 3.2e-05, "900 K": 0.0045}}, "undoped_carriers_of_each_sign_per_cm3": {"600 K": 140000000000000.0, "900 K": 2.5e+16}, "fermi_level_above_the_conduction_band_bottom_eV": {"300 K": [-0.04, 0.02, 0.11, 0.29], "600 K": [-0.19, -0.06, 0.07, 0.27], "900 K": [-0.36, -0.18, 0.0, 0.25]}, "conductivity_mass_in_electron_masses": {"300 K": [0.22, 0.22, 0.26, 0.36], "600 K": [0.27, 0.28, 0.3, 0.38], "900 K": [0.32, 0.32, 0.33, 0.4]}, "seebeck_mass_in_electron_masses": {"300 K": [0.57, 0.69, 1.3, 1.6], "600 K": [1.1, 1.2, 1.3, 1.5], "900 K": [1.4, 1.4, 1.4, 1.5]}, "highest_power_factor_over_relaxation_time_1e10_W_per_m_K2_s": {"300 K": 24, "600 K": 66, "900 K": 110}, "doping_at_that_power_factor_per_cm3": {"300 K": 2e+20, "600 K": 4e+20, "900 K": 6e+20}, "seebeck_coefficient_at_that_power_factor_microvolt_per_K": {"300 K": -112, "600 K": -137, "900 K": -153}, "gap_of_these_bands_eV": 1.29}, "structure": {"cell": {"a": 4.131, "b": 11.734, "c": 4.258}, "sites": [["Pb", "4c", 0, 0.1275, 0.25], ["S", "4c", 0, 0.3562, 0.25]], "relaxed_in": "r²SCAN+rVV10", "starting_structure": "a calculated one from the Materials Project"}, "ground_state": {"method": "r²SCAN+rVV10", "program": "dft", "energy_above_hull_meV_per_atom": 19, "magnetic_order": "none"}, "notes_on_the_results": {"notes": ["The bands are r²SCAN's, corrected by a fit to HSE06's own levels at 66 k-points. Near the edges the fit misses a point that is left out of it by about 3 meV, on average.", "The bands have a gap of 1.29 eV, against a gap of 1.08 eV in r²SCAN with spin–orbit coupling.", "Within 0.3 eV of their bottom, the conduction bands have minima at a point near k = (0, 1, 0.36) (2 valleys), at a point near k = (0.43, 0.99, 0) (2 valleys, 0.09 eV higher), at the zone-boundary point k = (0, 1, 0) (one valley, 0.10 eV higher), at a point near k = (0.41, 0.01, 0) (2 valleys, 0.10 eV higher) and further off at other points. Here k is in the reciprocal axes of the conventional cell. Valleys with a barrier of under 15 meV between them count as one. Where two bands cross, the interpolation can make the crossing look like a valley.", "The sums count the calculated bands' states within 1.2 eV of the band edges, with BoltzTraP2's limit on the Fermi function's argument (fd._FD_XMAX) set to 60. For the second set, our script finds the mean squared velocity at each energy in bins of 0.005 meV, on up to eight randomly shifted k-meshes.", "BoltzTraP2 interpolated the bands from 574 k-points that symmetry leaves distinct, and misses further points near the edges by about 1 meV. As a check, the sums were repeated with those further points in the interpolation, with other random shifts. That changes the given tables of Seebeck coefficients and conductivities by 8% or less, with a coefficient's size taken as at least 86 μV/K and at most 500.", "The undoped values hang on the gap, and the coefficient above all on the assumption that electrons and holes have the same relaxation time. At 900 K the two sets disagree even in its sign, so the bands alone don't settle it. At 600 and 900 K they hold only for a perfect crystal, since a real one's defects can outnumber so few carriers. At 300 K so few carriers cross the gap that they aren't given.", "The remaining notes are on the crystal's structure and ground state.", "The crystal lies 19 meV per atom above another structure of this formula, a measured one (COD 9013402) in space group Fm-3m."], "on_the_method": {"known_error": "In our only tests with gaps over 1 eV in r²SCAN, on three oxides and TiCoSb, whose gaps reach 2.2 eV, it fell short of all 14 measured coefficients, typically by a third."}}, "run_times": {"this_property": ["r²SCAN single point, 2 runs (4 atoms): 4 s (420 k-points) and 5 s (120 k-points) on 4 vCPUs (AMD EPYC).", "r²SCAN single point with band energies, 4 runs (4 atoms, 120 k-points): from 4 s (bands at 21 k-points) to 7 s (bands at 116 k-points) on 4 vCPUs (AMD EPYC), summing to 21 s.", "r²SCAN+SOC single point with band energies, 4 runs (4 atoms, 120 k-points): from 7 s (bands at 80 k-points) to 13 s (bands at 249 k-points) on 16 vCPUs (AMD EPYC), summing to 38 s.", "r²SCAN+SOC single point with band energies, 3 runs (4 atoms, 120 k-points): from 7 s (bands at 7 k-points) to 11 s (bands at 18 k-points) on 4 vCPUs (AMD EPYC), summing to 28 s.", "Gaussian-process model of a hybrid's correction to the bands, 3 runs: 1 to 2 s each on 4 vCPUs (AMD EPYC), summing to 4 s.", "HSE06+SOC single point with band energies, 2 runs (4 atoms, 75 k-points, light settings): 25 s (bands at 20 k-points) and 40 s (bands at 28 k-points) on 16 vCPUs (AMD EPYC).", "BoltzTraP2, band interpolation and Boltzmann transport, 2 runs (4 atoms, 4 bands): 11 s (574 irreducible k-points) and 13 s (610 irreducible k-points) on 4 vCPUs (AMD EPYC).", "BoltzTraP2, band interpolation and search for valleys (4 atoms, 4 bands, 574 irreducible k-points): 5 s on 4 vCPUs (AMD EPYC).", "Together these used 34 vCPU-minutes."]}}